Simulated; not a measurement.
{"what": "The least recoil energy that knocks Cl off a surface, as in sputtering and in the ion step of plasma atomic layer etching", "surface": "bare Al(100), then modified (added Cl: 16 in the cell, or 12.6 per nm²)", "kick": "It's given to the Cl atom, along the outward normal.", "series": "Other records change the material, its ending, the modifier, its coverage, the kicked atoms or the angle.", "method": "Born–Oppenheimer molecular dynamics in plane-wave PAW DFT, with r²SCAN in VASP, a cutoff of 400 eV and no dipole correction. It has a shifted 2×2 mesh, Gaussian smearing of 0.2 eV, whose free energy it follows, and the PAW files Al and Cl.", "search": "The kicked atoms are given one common velocity, and the rest start still, at 0 K. Velocity Verlet moves them on VASP's forces, with no thermostat and a time step that keeps each move under about 0.1 Å. As bonds stretch, the electrons are solved again from spin-polarised starts, and a lower state is taken. A trial near the threshold then goes back to about where that state became the lower. The energy that it still gains is added to the outward motion of the kicked atoms and their ligands. A trial ends once the leading atom has turned back, or has come clear, with whatever it carries, by 2.5 Å more than the covalent radii's sum and at least 4 Å, or by 0.8 Å less once it's over the whole slab and pulled by under 0.2 eV/Å. One that does neither in 1.6 ps or 700 steps, or that nears the slab's next image, counts as not leaving. One that is clear counts as leaving if it has energy to spare. That is its kinetic energy along the normal, less the binding that remains and the numerical drift of the total energy, of which a hot molecule, or one with atoms that weren't kicked, is charged only its rise's share. The binding comes from the slab and the fragment calculated apart, each neutral and as it stands. Kicks are tried until one that takes it off and one that doesn't lie within 6%. That assumes that a stronger kick never does less, which can fail where the atom runs into others or can take them with it. Where that seemed likely, a weaker kick was tried too.", "limits": "This is one site and one direction, and counts only the first flight. What leaves is taken to be neutral, and the electrons stay in their lowest state that was found. Their total spin is free to change, which a real flight may be too quick for, and would then cost more. There are no vibrations, which would spread the threshold, and no spin–orbit coupling, which would lower it for a heavy open-shell atom. It isn't the ion energy at which sputtering begins, since an ion passes on only part of its energy, and that has to be turned outwards.", "check_against_measurements": "Three thresholds in r²SCAN were checked against electron-beam damage. A threshold's largest part is the energy to free an atom, which was checked by 24 elements' cohesive energies, without zero-point or spin–orbit terms. In r²SCAN those are a mean of 0.36 eV (6%) off, and the differences between elements 0.51 eV (25%), of which 94% have the right sign. The three thresholds meet the marks that were set beforehand, but those differences miss theirs, of 20%, so a comparison between elemental solids is rough. Its bonds to other elements weren't checked.", "slab": "Al₈₀Cl₁₆, over 127 Å². The slab was cut from the bulk crystal, with 5 atomic layers. The lowest 2 are held at the bulk's places. The modified layer is the lowest, in r²SCAN+rVV10 in our DFT code, of those that learned potentials proposed after 30,596 trial structures. A plasma leaves a layer that is less ordered, and often thicker. Its lattice is r²SCAN+rVV10's, from our DFT code. Its free atoms were relaxed in r²SCAN in VASP, to a largest force of 0.04 eV/Å.", "threshold_in_r²SCAN": {"eV": 6.67, "between_eV": [6.49, 6.847], "found": "as the middle of those two kicks, to within 2.7%", "the_Cl_leaves_just_above_it_as": "Cl", "ratio_to_the_frozen_removal_energy": 1.35}, "the_kicked_atoms": {"about": "In r²SCAN, before the kick. Bonds are judged by distance, up to 1.25 times the covalent radii's sum, but none is counted between a compound's cations, and only one for an H on a non-metal. Bader's charges scatter by about 0.1 e between like atoms.", "kicked_mass_Da": 35.5, "depth_of_the_Cl_under_the_highest_atom_Å": 0.0, "bonds_to_the_rest_Å": {"Cl–Al": [2.06]}, "Bader_charges_e": {"the_kicked_Cl": -0.77, "mean_of_the_atoms_that_hold_it": {"Al": 2.37}}}, "frozen_removal_energy": {"about": "The energy to take the kicked atoms far away with every atom frozen, theirs and the slab's, as single points on the r²SCAN structure. The slab and the free atoms are each neutral, and each the lowest that a few starting spins led to. The other methods start from r²SCAN's electronic states, and only rVV10 has long-range dispersion. Nothing relaxes, so it's more than a desorption energy.", "eV": {"r²SCAN": 4.95, "r²SCAN+rVV10": 5.04, "PBEsol": 5.06, "RPBE": 4.57}, "the_methods": "agree that it costs energy", "spread_eV": 0.49, "spread_%_of_r²SCAN's": 9.9, "moments_in_r²SCAN_μB": {"free Cl": 1, "the slab that is left": 0.9}, "note": "The slab that is left has 0.9 μB in PBEsol and 0.9 μB in RPBE."}, "trials_in_r²SCAN": [{"kick_eV": 4.4, "outcome": "the Cl turned back", "after_fs": 148, "steps_calculated": 45, "highest_rise_Å": 1.69, "drift_of_the_total_energy_%_of_the_kick": 0.1}, {"kick_eV": 5.516, "outcome": "the Cl turned back", "after_fs": 307, "steps_calculated": 91, "highest_rise_Å": 2.61, "drift_of_the_total_energy_%_of_the_kick": 1.2}, {"kick_eV": 6.49, "outcome": "Cl₂Al comes clear, but would fall back", "after_fs": 462, "steps_calculated": 145, "highest_rise_Å": 4.41, "kinetic_energy_along_the_normal_eV": 0.14, "binding_that_remains_eV": 0.21, "spare_eV": -0.11, "gained_by_changes_of_spin_state_eV": 0.08, "drift_of_the_total_energy_%_of_the_kick": 1.7}, {"kick_eV": 6.847, "outcome": "Cl leaves", "after_fs": 93, "steps_calculated": 43, "highest_rise_Å": 3.3, "kinetic_energy_along_the_normal_eV": 0.82, "binding_that_remains_eV": 0.71, "spare_eV": 0.03, "gained_by_changes_of_spin_state_eV": 0.02, "drift_of_the_total_energy_%_of_the_kick": 1.1}, {"kick_eV": 7.224, "outcome": "Cl leaves", "after_fs": 100, "steps_calculated": 48, "highest_rise_Å": 3.77, "kinetic_energy_along_the_normal_eV": 1.28, "binding_that_remains_eV": 0.57, "spare_eV": 0.66, "gained_by_changes_of_spin_state_eV": 0.02, "drift_of_the_total_energy_%_of_the_kick": 0.6}], "the_slowest_flight_that_left": {"about": "In r²SCAN, after the kick of 6.847 eV. The rise, the kinetic energy and the pull are along the normal, for the centre of mass of the kicked atoms with any ligands that hung on them, less any that have broken away. Their moment is that within the PAW spheres, which hold only part of it.", "columns": ["fs", "rise_Å", "kinetic_energy_eV", "the_cell's_potential_energy_eV", "pull_back_eV_per_Å", "moment_μB"], "rows": [[8.87, 0.53, 5.86, 0.94, 2.73, 0.0], [19.0, 1.06, 4.32, 2.23, 2.84, 0.0], [30.88, 1.58, 2.95, 3.3, 2.38, 0.0], [42.62, 2.01, 2.03, 4.02, 1.92, 0.0], [59.25, 2.51, 1.36, 4.65, 1.08, 0.25], [82.14, 3.07, 0.92, 5.11, 0.52, 0.24]], "hardest_pull_eV_per_Å": 2.96, "at_a_rise_of_Å": 0.7, "as_Cl_comes_clear": {"angle_from_the_normal_deg": 31, "kinetic_energy_of_its_sideways_motion_eV": 0.29, "kinetic_energy_of_the_slab_eV": 0.63, "largest_move_of_an_atom_of_the_slab_Å": 1.04}}, "least_energy_of_a_particle_that_could_give_the_kick": {"about": "By the kinematics of one elastic head-on collision, from the r²SCAN threshold. They hold only for one direct hit from behind the atom, as by an electron that has crossed a thin foil, and aren't thresholds for a plasma's ions.", "an_ion_eV": {"He": 18.3, "Ne": 7.21, "Ar": 6.69, "Kr": 7.98, "Xe": 9.96}, "an_electron_keV": 98.3}, "tests_of_the_method": {"The frozen removal energy in r²SCAN on a Γ-centred 3×3 mesh": {"eV": 4.91, "difference_eV": -0.03, "difference_%": -0.7}}, "structure": {"about": "In Å, with atoms counted from 0.", "cell": [[11.281, 0.0, 0.0], [0.0, 11.281, 0.0], [0.0, 0.0, 27.3]], "symbols": ["Al", "Al", "Al", "Al", "Al", "Al", "Al", "Al", "Al", "Al", "Al", "Al", "Al", "Al", "Al", "Al", "Al", "Al", "Al", "Al", "Al", "Al", "Al", "Al", "Al", "Al", "Al", "Al", "Al", "Al", "Al", "Al", "Al", "Al", "Al", "Al", "Al", "Al", "Al", "Al", "Al", "Al", "Al", "Al", "Al", "Al", "Al", "Al", "Al", "Al", "Al", "Al", "Al", "Al", "Al", "Al", "Al", "Al", "Al", "Al", "Al", "Al", "Al", "Al", "Al", "Al", "Al", "Al", "Al", "Al", "Al", "Al", "Al", "Al", "Al", "Al", "Al", "Al", "Al", "Al", "Cl", "Cl", "Cl", "Cl", "Cl", "Cl", "Cl", "Cl", "Cl", "Cl", "Cl", "Cl", "Cl", "Cl", "Cl", "Cl"], "positions": [[1.41, 1.41, 2.0], [1.41, 4.23, 2.0], [1.41, 7.051, 2.0], [1.41, 9.871, 2.0], [4.23, 1.41, 2.0], [4.23, 4.23, 2.0], [4.23, 7.051, 2.0], [4.23, 9.871, 2.0], [7.051, 1.41, 2.0], [7.051, 4.23, 2.0], [7.051, 7.051, 2.0], [7.051, 9.871, 2.0], [9.871, 1.41, 2.0], [9.871, 4.23, 2.0], [9.871, 7.051, 2.0], [9.871, 9.871, 2.0], [2.82, 2.82, 3.994], [2.82, 5.64, 3.994], [2.82, 8.461, 3.994], [2.82, 0.0, 3.994], [5.64, 2.82, 3.994], [5.64, 5.64, 3.994], [5.64, 8.461, 3.994], [5.64, 0.0, 3.994], [8.461, 2.82, 3.994], [8.461, 5.64, 3.994], [8.461, 8.461, 3.994], [8.461, 0.0, 3.994], [0.0, 2.82, 3.994], [0.0, 5.64, 3.994], [0.0, 8.461, 3.994], [0.0, 0.0, 3.994], [4.221, 4.232, 6.059], [4.228, 7.038, 6.073], [7.092, 4.239, 6.096], [7.091, 7.04, 6.109], [9.875, 4.235, 6.067], [9.876, 7.043, 6.078], [1.403, 4.234, 6.112], [1.381, 7.036, 6.086], [5.584, 5.632, 8.046], [5.68, 8.452, 8.116], [8.515, 5.617, 8.159], [8.472, 8.473, 8.144], [-0.002, 5.627, 8.117], [-0.055, 8.452, 8.135], [2.78, 5.622, 8.144], [2.86, 8.458, 7.997], [5.562, 5.57, 11.714], [7.039, 12.771, 9.987], [7.063, 7.032, 10.058], [7.544, 13.418, 13.6], [4.153, 7.087, 10.121], [1.434, 9.806, 10.021], [0.503, 12.262, 13.759], [4.314, 9.784, 10.001], [4.236, 9.865, 6.06], [4.232, 12.68, 6.075], [7.058, 9.877, 6.114], [7.084, 12.683, 6.092], [9.869, 9.875, 6.068], [9.872, 12.682, 6.09], [1.371, 9.87, 6.096], [1.377, 12.678, 6.115], [5.674, 11.263, 8.132], [5.599, 14.125, 7.987], [8.467, 11.279, 8.134], [8.531, 14.12, 8.136], [-0.048, 11.234, 8.166], [0.0, 14.102, 8.154], [2.878, 11.26, 8.044], [2.786, 14.106, 8.129], [2.958, 11.172, 11.641], [7.043, 15.499, 10.016], [4.275, 12.765, 10.078], [7.106, 19.436, 13.746], [1.397, 12.628, 10.054], [1.396, 18.365, 10.041], [1.46, 17.483, 13.681], [4.188, 15.467, 10.023], [7.981, 11.947, 11.889], [8.326, 19.29, 11.895], [0.226, 13.405, 15.456], [0.289, 13.562, 11.946], [0.091, 17.33, 15.24], [0.189, 17.444, 11.772], [8.309, 19.493, 15.424], [2.697, 11.688, 13.797], [5.481, 13.879, 13.425], [2.556, 8.008, 13.531], [5.978, 17.47, 13.841], [-0.474, 10.457, 13.349], [2.758, 15.818, 13.414], [5.689, 9.671, 13.445], [8.052, 12.351, 15.313], [8.695, 15.128, 13.084]], "held_atoms": [0, 1, 2, 3, 4, 5, 6, 7, 8, 9, 10, 11, 12, 13, 14, 15, 16, 17, 18, 19, 20, 21, 22, 23, 24, 25, 26, 27, 28, 29, 30, 31], "kicked_atoms": [82], "direction_of_the_kick": [0, 0, 1], "moves_of_over_0.2_Å_by_the_end_of_the_trial_at_6.847_eV": {"Al 54": [-0.1, 0.18, 1.02], "Al 72": [-0.15, 0.08, 0.23], "Al 76": [-0.16, 0.13, 0.28], "Cl 82": [0.24, -0.8, 3.3], "Cl 83": [0.07, -0.05, 0.41], "Cl 87": [-0.04, 0.14, 0.18], "Cl 91": [0.01, 0.32, 0.44]}}, "run_times": ["r²SCAN relaxation in VASP (96 atoms): 5,162 s on 32 vCPUs (Intel Xeon).", "single point in VASP (r²SCAN), 7 runs (93 to 96 atoms): 603 to 5,645 s each on 32 vCPUs (AMD EPYC, Intel Xeon).", "single points of a free atom or molecule in VASP, in several spin states (r²SCAN), 2 runs (1 to 3 atoms): 31 to 61 s each on 16 vCPUs (AMD EPYC).", "a leg of a r²SCAN trajectory in VASP, 14 runs (96 atoms): 4,779 to 10,328 s each on 32 vCPUs (AMD EPYC, Intel Xeon).", "single points in VASP (r²SCAN, r²SCAN+rVV10, PBEsol, RPBE), 2 runs (95 to 96 atoms): 620 to 944 s each on 32 vCPUs (AMD EPYC, Intel Xeon).", "single points of a free atom or molecule in VASP, in several spin states (r²SCAN, r²SCAN+rVV10, PBEsol, RPBE) (1 atoms): 41 s on 16 vCPUs (AMD EPYC).", "r²SCAN single point in VASP, with Bader's charges by critic2 (96 atoms): 485 s on 32 vCPUs (Intel Xeon)."]}